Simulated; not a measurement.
{"formula": "GaP", "space_group": "F-43m", "property": "a dopant's or impurity's charge states, levels and formation energy", "of": {"defect": "Ti on Ga's site"}, "series": ["Guests on Ga's site in GaP (F-43m)", "Ti on Ga's site in different crystals"], "results": {"r²SCAN": {"method": {"name": "r²SCAN supercell at one k-point, searched from several starting structures in PBEsol, corrected for its size, and set against HSE06's band edges, with the energies of the states that are stable or nearly so from a larger supercell of 128 atoms", "program": "VASP 6.6.1 for the supercells and the alignment of the band edges, and our DFT code for the host's permittivities, gap in HSE06 and competing phases, with our own scripts for the search, the relaxations and the size correction", "known_error": "As it's run here, against 45 measured levels of 3d metals on a site (19 in Si or Ge), this method was 0.21 eV off on average, or 17% of the gap (101% at worst), and mostly too high, where guessing mid-gap is 24% off. Any that it didn't find in the gap (8) count as at its edge. That missed our pass mark, since it often mistook the change from one guest to another. As it's run here, 30 levels of 3d metals were 0.19 eV from measured ones on average, or 22% of their mean depth, and mostly too high. Any that it didn't find in the gap (1) count as at its edge. The tests of the method as it's run here weren't blind: the calculation, and our rules for which values count, were refined after results on those cases had been seen, though nothing was fitted to them. With earlier builds and no larger supercell, a blind test passed our mark on 28 levels of Ti to Cu, nearly all in tetrahedral semiconductors, whose depths were 0.18 eV from measured ones on average (21% of the mean depth), though both in gaps of over 3.5 eV were 0.8 eV too high. Formation energies were checked only for 8 interstitial 3d metals in Si, and were 0.43 eV (16%) from measured ones on average, and mostly too low.", "formation_energies": "They are VASP's, all lowered by 0.05 eV, which is our DFT code's difference from it on single points at a charge of 0, each with its own elements. That is because VASP's PAW files here are lighter."}, "values": {"host_band_gap_in_HSE06_eV": 2.26, "stable_charges": [1, 0, -1], "transition_levels": [{"charges": "+1/0", "above_valence_band_eV": 0.83, "below_conduction_band_eV": 1.43}, {"charges": "0/-1", "above_valence_band_eV": 1.55, "below_conduction_band_eV": 0.71}], "formation_energy_with_fermi_level_at_valence_band_top_eV": {"+1": 1.18, "0": 2.01, "-1": 3.56, "-2": 6.3}, "formation_energy_with_fermi_level_in_mid_gap_eV": 2.01, "growth_for_these_energies": {"favours_the_defect": "most", "chemical_potentials_from_elements_at_0_K_eV": {"Ti": -1.6, "Ga": 0.0}, "in_equilibrium_with": ["solid TiP from the Materials Project"]}, "unpaired_electrons": {"+1": 0, "0": 1, "-1": 2}, "capture_of_a_carrier": {"charge_before": 1, "captures": "electron", "zero_phonon_line_eV": 1.43, "relaxation_energy_eV": 0.13, "mean_phonon_energy_meV": 33, "huang_rhys_factor": 4.0, "classical_barrier_to_nonradiative_capture_eV": 3.19, "emission_peak_if_radiative_eV": 1.3, "emission_width_at_300_K_eV": 0.21}}, "bader_charges": {"method": "Bader's partition of r²SCAN's density in our DFT code, on VASP's structures and spins, in units of e. They are usually much smaller than formal charges.", "by_the_cell's_charge": {"+1": {"guest": 1.64, "atom_that_it_replaces": 0.92, "nearest_neighbours": [{"element": "P", "count": 4, "mean_charge": -1.04, "in_the_perfect_crystal": -0.92}]}, "0": {"guest": 1.52, "atom_that_it_replaces": 0.92, "nearest_neighbours": [{"element": "P", "count": 4, "mean_charge": -1.08, "in_the_perfect_crystal": -0.92}]}, "−1": {"guest": 1.35, "atom_that_it_replaces": 0.92, "nearest_neighbours": [{"element": "P", "count": 4, "mean_charge": -1.09, "in_the_perfect_crystal": -0.92}]}}}, "second_code": {"method": "Our DFT code repeated the stable states in r²SCAN as single points on VASP's structures and spins, with its own PAW files and its own energies of the elements. It then searched each for a lower electronic state, with the spin free and the atoms held. The structures, the band edges, any change in a larger supercell and any hydrogen-like estimate are taken from the first calculation, so those aren't checked.", "levels_above_valence_band": {"(+1/0)": {"VASP_eV": 0.83, "dft_eV": 0.81, "difference_as_percent_of_the_gap": -1.2}, "(0/−1)": {"VASP_eV": 1.55, "dft_eV": 1.54, "difference_as_percent_of_the_gap": -0.2}}, "formation_energy_from_the_elements_in_mid_gap": {"VASP_eV": 0.47, "dft_eV": 0.42, "difference_as_percent": -11.3}, "search_by_charge": {"+1": "It found no state more than 0.05 eV lower.", "0": "It found no state more than 0.05 eV lower.", "−1": "It found no state more than 0.05 eV lower."}}, "g0w0": {"method": "Our DFT code ran G₀W₀ from r²SCAN, without spin–orbit coupling, on the host's own cell, with a k-mesh of 4×4×4, and on the defect's closed shells, with the supercell's 54 sites and one k-point. A closed shell's quasiparticle gives the level with the atoms held, and our own code corrects that for the cell's size, taking its charge as a point. VASP's energy of the relaxation that follows is added where an electron leaves, and subtracted where one arrives. A level that takes several electrons at once is the mean of its steps. These levels weren't converged in the cell's size or checked against measurements, and a d or f level can depend strongly on the functional from which G₀W₀ starts.", "host's_gap_eV": 2.4, "levels": {"(+1/0)": {"r²SCAN's_level_as_percent_of_HSE06's_gap": 37, "G₀W₀'s_level_above_its_valence_band_eV": 1.02, "as_percent_of_its_gap": 42, "steps": [{"from_charge": 1, "to_charge": 0, "G₀W₀'s_level_with_the_atoms_held_eV": 1.16, "r²SCAN's_relaxation_energy_eV": 0.13, "change_in_a_larger_supercell_eV": -0.01}]}}}}, "HSE06": {"method": {"name": "HSE06 supercell at one k-point, with the atoms relaxed from where r²SCAN left them after a search in PBEsol, and corrected for its size, with r²SCAN's changes of energy in a larger supercell of 128 atoms", "program": "Our DFT code, after the semilocal runs in VASP 6.6.1, with our own scripts for the search, the relaxations and the size correction", "known_error": "As it's run here, against 45 measured levels of 3d metals on a site (19 in Si or Ge), this method was 0.18 eV off on average, or 16% of the gap (101% at worst), where guessing mid-gap is 24% off. Any that it didn't find in the gap (7) count as at its edge. That missed our pass mark, since it often mistook the change from one guest to another. As it's run here, 30 levels of 3d metals were 0.18 eV from measured ones on average, or 21% of their mean depth. Any that it didn't find in the gap (5) count as at its edge. The tests of the method as it's run here weren't blind: the calculation, and our rules for which values count, were refined after results on those cases had been seen, though nothing was fitted to them."}, "values": {"host_band_gap_eV": 2.26, "stable_charges": [1, 0, -1], "transition_levels": [{"charges": "+1/0", "above_valence_band_eV": 0.57, "below_conduction_band_eV": 1.69}, {"charges": "0/-1", "above_valence_band_eV": 1.57, "below_conduction_band_eV": 0.69}]}}, "DD-RSH-CAM": {"method": {"name": "DD-RSH-CAM supercell at one k-point, with the atoms relaxed from where r²SCAN left them after a search in PBEsol, and corrected for its size, with r²SCAN's changes of energy in a larger supercell of 128 atoms", "program": "Our DFT code, after the semilocal runs in VASP 6.6.1, with our own scripts for the search, the relaxations and the size correction", "known_error": "As it's run here, against 42 measured levels of 3d metals on a site (19 in Si or Ge), this method was 0.23 eV off on average, or 19% of the gap (89% at worst), where guessing mid-gap is 24% off. Any that it didn't find in the gap (7) count as at its edge. That missed our pass mark, since it often mistook the change from one guest to another. It gave no value for 3 more. As it's run here, 27 levels of 3d metals were 0.44 eV from measured ones on average, or 51% of their mean depth. We count that as a miss. Any that it didn't find in the gap (7) count as at its edge. It gave no value for 3 more, which may be the harder ones. The tests of the method as it's run here weren't blind: the calculation, and our rules for which values count, were refined after results on those cases had been seen, though nothing was fitted to them."}, "values": {"host_band_gap_eV": 2.31, "stable_charges": [1, 0, -1], "transition_levels": [{"charges": "+1/0", "above_valence_band_eV": 0.53, "below_conduction_band_eV": 1.78}, {"charges": "0/-1", "above_valence_band_eV": 1.62, "below_conduction_band_eV": 0.69}]}}}, "formation_energy_from_the_elements_in_mid_gap": {"about": "The guest comes from its element at 0 K, and any atom that it replaces returns to its own, so no compound limits their chemical potentials. The Fermi level is in the middle of HSE06's gap, and each method has its own lowest charge there. The elements have r²SCAN's structures and magnetic orders in each method, but for weak moments and moves worth under 0.05 eV, and any change that r²SCAN found in a larger supercell is added in each. Unless it's noted otherwise, the r²SCAN and rev-vdW-DF2 values are VASP's, shifted by our DFT code's difference from it on single points in r²SCAN. The HSE06 value comes from the same code and supercells as its levels, with no dispersion forces. The rev-vdW-DF2 value comes from single points in VASP on r²SCAN's structures and spins, at each charge within 0.5 eV of the lowest in r²SCAN. HSE06's and rev-vdW-DF2's formation energies haven't been checked against measurements. HSE06's value rests on elemental Ti, and a hybrid is poorly suited to a metal with partly filled d bands.", "r²SCAN": {"program": "VASP, shifted towards our DFT code", "charge": 0, "energy_eV": 0.42}, "HSE06": {"program": "our DFT code", "charge": 0, "energy_eV": 0.26, "by_charge_with_fermi_level_at_valence_band_top_eV": {"+1": -0.31, "0": 0.26, "−1": 1.82}}, "rev-vdW-DF2": {"program": "VASP, shifted towards our DFT code", "charge": 0, "energy_eV": 0.62}, "agreement": {"on_the_sign": "they agree", "spread_eV": 0.36, "spread_as_percent_of_the_mean_size": 83}}, "explaining_quantities": {"about": "These are for the first supercell, and the charges that came out stable, except those whose energy is only an estimate. Each functional relaxes from the last one's structure, and stops once it's predicted to gain under 8 meV more (16 in r²SCAN, after its first step), so distances may be a few hundredths of an Å off its own minimum, or still the last one's. One k-point can split bonds that should be equal, by as much as 6% for a soft centre in a narrow gap, and so a splitting of that size doesn't show a real distortion. A guest's move off its site may be false too. Orbitals are Kohn–Sham ones at the supercell's one k-point, which misses the band edges, and count from that functional's own valence-band top with no correction for the cell's charge, so they aren't transition levels. The nearest atoms needn't all be bonded.", "host_band_edges_on_r²SCAN's_structure_with_the_mean_potentials_aligned": {"r²SCAN": {"valence_band_top_eV": 0.0, "conduction_band_bottom_eV": 1.85}, "HSE06": {"valence_band_top_eV": -0.25, "conduction_band_bottom_eV": 2.01}}, "host_static_permittivity_in_r²SCAN_principal_values": [11.4, 11.4, 11.4], "r²SCAN": {"moments_and_shares": "within VASP's atomic spheres", "nearest_atoms_of_the_replaced_atom_Å": {"P": [2.36, 2.36, 2.36, 2.36]}, "by_charge": {"+1": {"nearest_atoms_Å": {"P": [2.4, 2.4, 2.41, 2.41]}, "guest_off_its_site_Å": 0.09, "largest_move_of_a_host_atom_Å": 0.09, "the_cell's_moment_μB": 0, "highest_filled_orbital": {"eV": -0.25, "percent_on_the_guest": 4}, "lowest_empty_orbital": {"eV": 0.87, "percent_on_the_guest": 82}}, "0": {"nearest_atoms_Å": {"P": [2.41, 2.41, 2.43, 2.44]}, "guest_off_its_site_Å": 0.08, "largest_move_of_a_host_atom_Å": 0.11, "the_cell's_moment_μB": 1, "moment_on_the_guest_μB": 0.81, "highest_filled_orbital": {"eV": 0.72, "percent_on_the_guest": 83}, "lowest_empty_orbital": {"eV": 1.21, "percent_on_the_guest": 82}}, "-1": {"nearest_atoms_Å": {"P": [2.41, 2.41, 2.44, 2.44]}, "guest_off_its_site_Å": 0.03, "largest_move_of_a_host_atom_Å": 0.07, "the_cell's_moment_μB": 2, "moment_on_the_guest_μB": 1.33, "highest_filled_orbital": {"eV": 1.3, "percent_on_the_guest": 81}, "lowest_empty_orbital": {"eV": 2.18, "percent_on_the_guest": 40}}}}, "HSE06": {"moments_and_shares": "Hirshfeld's and Voronoi's, in our DFT code", "nearest_atoms_of_the_replaced_atom_Å": {"P": [2.36, 2.36, 2.36, 2.36]}, "by_charge": {"+1": {"nearest_atoms_Å": {"P": [2.37, 2.37, 2.38, 2.38]}, "guest_off_its_site_Å": 0.1, "largest_move_of_a_host_atom_Å": 0.07, "the_cell's_moment_μB": 0, "highest_filled_orbital": {"eV": -0.32, "percent_on_the_guest": 3}, "lowest_empty_orbital": {"eV": 1.51, "percent_on_the_guest": 61}}, "0": {"nearest_atoms_Å": {"P": [2.4, 2.4, 2.42, 2.43]}, "guest_off_its_site_Å": 0.09, "largest_move_of_a_host_atom_Å": 0.09, "the_cell's_moment_μB": 1, "moment_on_the_guest_μB": 0.87, "highest_filled_orbital": {"eV": -0.01, "percent_on_the_guest": 63}, "lowest_empty_orbital": {"eV": 1.98, "percent_on_the_guest": 56}}, "-1": {"nearest_atoms_Å": {"P": [2.41, 2.41, 2.43, 2.44]}, "guest_off_its_site_Å": 0.02, "largest_move_of_a_host_atom_Å": 0.06, "the_cell's_moment_μB": 2, "moment_on_the_guest_μB": 1.49, "highest_filled_orbital": {"eV": 0.97, "percent_on_the_guest": 66}, "lowest_empty_orbital": {"eV": 2.67, "percent_on_the_guest": 12}}}}, "DD-RSH-CAM": {"moments_and_shares": "Hirshfeld's and Voronoi's, in our DFT code", "nearest_atoms_of_the_replaced_atom_Å": {"P": [2.36, 2.36, 2.36, 2.36]}, "by_charge": {"+1": {"nearest_atoms_Å": {"P": [2.37, 2.37, 2.38, 2.38]}, "guest_off_its_site_Å": 0.1, "largest_move_of_a_host_atom_Å": 0.07, "the_cell's_moment_μB": 0, "highest_filled_orbital": {"eV": -0.31, "percent_on_the_guest": 2}, "lowest_empty_orbital": {"eV": 1.8, "percent_on_the_guest": 57}}, "0": {"nearest_atoms_Å": {"P": [2.4, 2.4, 2.42, 2.43]}, "guest_off_its_site_Å": 0.09, "largest_move_of_a_host_atom_Å": 0.1, "the_cell's_moment_μB": 1, "moment_on_the_guest_μB": 0.9, "highest_filled_orbital": {"eV": -0.24, "percent_on_the_guest": 2}, "lowest_empty_orbital": {"eV": 2.22, "percent_on_the_guest": 50}}, "-1": {"nearest_atoms_Å": {"P": [2.42, 2.42, 2.44, 2.44]}, "guest_off_its_site_Å": 0.03, "largest_move_of_a_host_atom_Å": 0.07, "the_cell's_moment_μB": 2, "moment_on_the_guest_μB": 1.54, "highest_filled_orbital": {"eV": 0.7, "percent_on_the_guest": 67}, "lowest_empty_orbital": {"eV": 2.75, "percent_on_the_guest": 3}}}}}, "structure": {"host": {"relaxed_in": "r²SCAN", "relaxed_by": "our DFT code", "cell": {"a": 5.452}, "sites": [["Ga", "4a", 0, 0, 0], ["P", "4c", 0.25, 0.25, 0.25]], "starting_structure": "a measured one from the Crystallography Open Database"}, "defect_in_r²SCAN": {"supercell_vectors_Å": [[-8.178, 0.0, 8.178], [0.0, 8.178, 8.178], [-8.178, 8.178, 0.0]], "the_16_nearest_atoms_from_the_guest_by_charge_Å": {"+1": [["P", -1.43, -1.32, 1.4], ["P", 1.4, -1.32, -1.43], ["P", 1.35, 1.47, 1.34], ["P", -1.36, 1.45, -1.36], ["Ga", 0.01, -2.67, 2.74], ["Ga", 2.75, -2.67, 0.01], ["Ga", -2.77, -2.67, -0.04], ["Ga", -0.04, -2.67, -2.77], ["Ga", 2.73, 0.07, 2.73], ["Ga", -2.77, 0.12, 2.74], ["Ga", -2.75, 0.07, -2.75], ["Ga", 2.74, 0.12, -2.77], ["Ga", -0.04, 2.83, 2.72], ["Ga", 2.73, 2.83, -0.04], ["Ga", 0.01, 2.83, -2.75], ["Ga", -2.75, 2.83, 0.01]], "0": [["P", 1.43, -1.34, -1.41], ["P", -1.45, -1.34, 1.39], ["P", 1.37, 1.48, 1.37], ["P", -1.39, 1.47, -1.37], ["Ga", -0.01, -2.66, 2.73], ["Ga", -0.02, -2.66, -2.75], ["Ga", 2.75, -2.68, -0.01], ["Ga", 2.72, 0.08, 2.72], ["Ga", -2.77, -2.67, -0.01], ["Ga", 2.73, 0.09, -2.75], ["Ga", -2.75, 0.08, -2.74], ["Ga", -2.76, 0.09, 2.73], ["Ga", 2.72, 2.82, -0.01], ["Ga", -0.02, 2.82, 2.72], ["Ga", -0.01, 2.81, -2.74], ["Ga", -2.74, 2.81, -0.01]], "-1": [["P", 1.4, -1.38, -1.4], ["P", -1.4, -1.38, 1.4], ["P", 1.39, 1.43, 1.39], ["P", -1.4, 1.43, -1.4], ["Ga", 2.73, -2.71, -0.01], ["Ga", -0.02, -2.71, 2.73], ["Ga", 0.01, -2.7, -2.73], ["Ga", -2.73, -2.71, 0.01], ["Ga", 2.72, 0.05, 2.73], ["Ga", -2.73, 0.01, 2.73], ["Ga", 2.73, 0.01, -2.73], ["Ga", -2.73, 0.05, -2.73], ["Ga", 0.01, 2.76, 2.73], ["Ga", 2.73, 2.76, 0.01], ["Ga", -2.73, 2.76, -0.02], ["Ga", -0.02, 2.76, -2.73]]}}}, "notes": {"on all the methods": ["Charges from +1 to −3 were calculated, in a supercell of 54 atoms whose images lie 11.6 Å apart. There, at one mean-value k-point, away from Γ, VASP relaxed 35 defect structures with PBEsol, and then, with r²SCAN, the best at each charge that the defect held. A relaxation stops, often at its first step in the second functional, once it is predicted to gain under 4 meV more in the first or 8 meV in the second (16 after its first step), and that gain is counted. One that runs out of steps may have up to 50 meV left. The size correction (after Kumagai and Oba) uses a static permittivity of 11.4. Of the structures in PBEsol, 16 began from random distortions, at charges of +1, 0, −1 and −2. Where PBEsol left other forms near the best there, the lowest few were relaxed in r²SCAN too. That stage found no clearly lower state that is counted.", "Only the nearest neighbours are listed, so longer bonds may be left out.", "Every value leaves out spin–orbit coupling, which in r²SCAN narrows the host's gap by 0.03 eV (1%).", "The host was relaxed with its symmetry kept. On a coarser k-mesh that both codes took, VASP's gap with the supercell's PAW files differs from our DFT code's in HSE06 by +0.000 eV (+0.0%), and in DD-RSH-CAM by +0.011 eV (+0.5%).", "DD-RSH-CAM's share of exact exchange comes from the electronic permittivity in r²SCAN, and wasn't made self-consistent. Fitted to the screening in the random-phase approximation on r²SCAN's bands, its inverse range is 1.25 Å⁻¹.", "The search can still miss a lower structure. In 91 settled defects of a random sample, twelve further random starting structures at each charge that they held lowered the least energy at some Fermi level by over 0.1 eV in 11, in r²SCAN's first supercell. The median of those falls was 0.4 eV (17% of the gap), and the largest 1.9 eV. Counting unstable charges too, 27 of 424 states fell by over 0.1 eV. This record's values include no such further random structures.", "To scale any error here, 0.1 eV is 4.4% of this crystal's gap in HSE06. The tests and other runs of ours that the methods' notes cite mostly used earlier builds of the programs."], "on r²SCAN": ["Aligned by the mean electrostatic potential, HSE06's valence-band top lies 0.25 eV below r²SCAN's, and its conduction-band bottom 0.16 eV above r²SCAN's, whose gap is 1.85 eV with the supercell's settings. Unless it is said below, a deep level stays put while those edges move, so its depth changes by that edge's shift.", "With r²SCAN, VASP also relaxed the states that are stable or nearly so in a larger supercell, of 128 atoms whose images lie 15.4 Å apart, and corrected them likewise. That changed their energies by +0.03 eV at +1, +0.01 eV at 0 and −0.03 eV at −1. The results include those changes, while the structures and the relaxation that follows a capture are the first cell's. Any other charge takes the change of the nearest one that was repeated. Counting from the valence-band top, the first cell alone gave (+1/0) at 0.84 eV; (0/−1) at 1.59 eV.", "At a charge of +1, it has 4 P at 2.40 Å, where Ga had 4 P at 2.36 Å. At a charge of 0, with one unpaired electron and 84% of the atoms' spin on one Ti, it has 4 P at 2.41 to 2.44 Å, where Ga had 4 P at 2.36 Å. At a charge of −1, with two unpaired electrons and 81% of the atoms' spin on one Ti, it has 4 P at 2.41 to 2.44 Å, where Ga had 4 P at 2.36 Å.", "The atoms then move, by 0.9 amu^½ Å in mass-weighted distance, and give 0.13 eV to phonons, so the emission peaks at 1.30 eV. Of that relaxation, 0.03 eV is the correction for the cell's size, mostly for the ions' polarisation beyond it. The motion and its forces are only those within the cell. By the forces that set off that motion, the phonons' mean energy is 33 meV, and so the Huang–Rhys factor is 4.0. That makes the band 0.16 eV wide at half its height in the cold, and 0.21 eV at 300 K. The two states' parabolas cross 3.2 eV up, which is the classical barrier to capture without light. Any error in HSE06's gap passes into these energies. Stiff modes rule the phonons' mean energy, so the Huang–Rhys factor is a lower bound. This isn't the light of a transition within Ti's own d or f shells, which wasn't calculated. In our tests of an earlier version of this method in GaN, emission peaks were 0.15 to 0.9 eV too low, or 4 to 26% of its gap.", "Where Ti has a partly filled d or f shell, its levels are less sure, since r²SCAN misplaces such a shell.", "With the Fermi level at the valence-band top, the formation energy is 9.53 eV at a charge of −3. By these runs that charge is never stable, and in a larger cell the defect may not keep it.", "The chemical potentials rest on energies at 0 K in r²SCAN, by our DFT code, of the elements, the host and any competing phases, each relaxed within its symmetry and searched for lower magnetic states in small cells. Those phases were picked from lists of known and predicted crystals by earlier calculations and learned potentials' estimates, so one may have been missed. Unmeasured cells that seem to be only the host with a little of the guest weren't counted.", "The formation energy depends only on the difference between the two chemical potentials, and other pairs may give the same."], "on HSE06": ["Our DFT code then relaxed the perfect cell and five of the defect's structures in HSE06, on the same lattice. The perfect cell's atoms hardly moved. The valence-band top is the perfect cell's highest level, moved by HSE06's step from its k-point to the true top, and the gap of 2.3 eV is HSE06's by our DFT code.", "At each structure's end our DFT code searched for a lower electronic state, with the net spin free. The atoms were held in that search, so it can miss a state that is lower only once they have moved. For the states that count it found none more than 0.03 eV lower.", "With r²SCAN, VASP also relaxed the states that are stable or nearly so in a larger supercell, of 128 atoms whose images lie 15.4 Å apart, and corrected them likewise. That changed their energies by +0.03 eV at +1, +0.01 eV at 0 and −0.03 eV at −1. HSE06 wasn't run in that cell, and its energies at those charges are given the same changes. Any other charge takes the change of the nearest one that was repeated.", "Counting from the valence-band top, the study from r²SCAN's energies, in the same gap, has (+1/0) at 0.83 eV; (0/−1) at 1.55 eV.", "At a charge of +1, it has 4 P at 2.38 Å, where Ga had 4 P at 2.36 Å. At a charge of 0, with one unpaired electron and 86% of the atoms' spin on one Ti, it has 4 P at 2.41 Å, where Ga had 4 P at 2.36 Å. At a charge of −1, with two unpaired electrons and 74% of the atoms' spin on one Ti, it has 4 P at 2.41 to 2.44 Å, where Ga had 4 P at 2.36 Å.", "In HSE06 some of the charge is in a band at a charge of −3, so that state is left out.", "The defect's own relaxation in HSE06 gained 0.01 eV at +1, 0.01 eV at 0, 0.01 eV at −1 and 0.01 eV at −2.", "Of that relaxation, 0.04 eV is the correction for the cell's size, mostly for the ions' polarisation beyond it. The motion and its forces are only those within the cell. By the forces that set off that motion, the phonons' mean energy is 32 meV, and so the Huang–Rhys factor is 4.2. That makes the band 0.15 eV wide at half its height in the cold, and 0.21 eV at 300 K. The two states' parabolas cross 3.9 eV up, which is the classical barrier to capture without light. Any error in HSE06's gap passes into these energies. Stiff modes rule the phonons' mean energy, so the Huang–Rhys factor is a lower bound. This isn't the light of a transition within Ti's own d or f shells, which wasn't calculated. This hybrid's light, as it's calculated here, wasn't checked against measurement.", "Where Ti has a partly filled d or f shell, its levels are less sure, since its starting structures and spins come from semilocal functionals, and a hybrid too can misplace such a shell."], "on DD-RSH-CAM": ["Our DFT code then relaxed the perfect cell and five of the defect's structures in DD-RSH-CAM, on the same lattice. The perfect cell's atoms hardly moved. The valence-band top is the perfect cell's highest level, moved by DD-RSH-CAM's step from its k-point to the true top, and the gap of 2.3 eV is DD-RSH-CAM's by our DFT code. DD-RSH-CAM's share of exact exchange falls from 100% at short range to 11% at long range, which is the inverse of the crystal's electronic permittivity, and is half way between at 0.4 Å.", "At each structure's end our DFT code searched for a lower electronic state, with the net spin free. The atoms were held in that search, so it can miss a state that is lower only once they have moved. For the states that count it found none more than 0.03 eV lower.", "With r²SCAN, VASP also relaxed the states that are stable or nearly so in a larger supercell, of 128 atoms whose images lie 15.4 Å apart, and corrected them likewise. That changed their energies by +0.03 eV at +1, +0.01 eV at 0 and −0.03 eV at −1. DD-RSH-CAM wasn't run in that cell, and its energies at those charges are given the same changes. Any other charge takes the change of the nearest one that was repeated.", "Counting from the valence-band top, the study from r²SCAN's energies, in HSE06's gap of 2.3 eV, has (+1/0) at 0.83 eV; (0/−1) at 1.55 eV.", "At a charge of +1, it has 4 P at 2.38 Å, where Ga had 4 P at 2.36 Å. At a charge of 0, with one unpaired electron and 89% of the atoms' spin on one Ti, it has 4 P at 2.41 Å, where Ga had 4 P at 2.36 Å. At a charge of −1, with two unpaired electrons and 77% of the atoms' spin on one Ti, it has 4 P at 2.43 Å, where Ga had 4 P at 2.36 Å.", "In DD-RSH-CAM some of the charge is in a band at a charge of −3, so that state is left out.", "The defect's own relaxation in DD-RSH-CAM gained 0.02 eV at +1, 0.01 eV at 0, 0.01 eV at −1 and 0.04 eV at −2.", "Of that relaxation, 0.04 eV is the correction for the cell's size, mostly for the ions' polarisation beyond it. The motion and its forces are only those within the cell. By the forces that set off that motion, the phonons' mean energy is 33 meV, and so the Huang–Rhys factor is 4.1. That makes the band 0.16 eV wide at half its height in the cold, and 0.21 eV at 300 K. The two states' parabolas cross 4.0 eV up, which is the classical barrier to capture without light. Any error in DD-RSH-CAM's gap passes into these energies. Stiff modes rule the phonons' mean energy, so the Huang–Rhys factor is a lower bound. This isn't the light of a transition within Ti's own d or f shells, which wasn't calculated. This hybrid's light, as it's calculated here, wasn't checked against measurement.", "Where Ti has a partly filled d or f shell, its levels are less sure, since its starting structures and spins come from semilocal functionals, and a hybrid too can misplace such a shell."]}, "run_times": ["HSE06 single point, with a search for lower states, in our DFT code, 2 runs (54 atoms): 12 to 24 s each on one H200.", "HSE06 relaxation, with a search for lower states, in our DFT code, 6 runs (54 atoms): 12 to 24 s each on one H200.", "HSE06 band edges of the host in our DFT code (2 atoms): 6 s on 16 vCPUs (AMD EPYC).", "DD-RSH-CAM single point, with a search for lower states, in our DFT code, 2 runs (54 atoms): 23 to 43 s each on one H200.", "DD-RSH-CAM relaxation, with a search for lower states, in our DFT code (54 atoms): 14 s on one H100.", "DD-RSH-CAM band edges of the host in our DFT code (2 atoms): 7 s on 16 vCPUs (AMD EPYC).", "DD-RSH-CAM relaxation, with a search for lower states, in our DFT code, 5 runs (54 atoms): 28 to 63 s each on one H200.", "HSE06 single point of a reference in our DFT code, 2 runs (2 to 4 atoms): 21 to 31 s each on 8 vCPUs (AMD EPYC).", "r²SCAN single point, with a search for lower states, in our DFT code, 4 runs (54 atoms): 28 to 84 s each on 8 vCPUs (AMD EPYC).", "r²SCAN single point of a reference in our DFT code, 2 runs (2 to 4 atoms): 5 to 6 s each on 8 vCPUs (AMD EPYC).", "G₀W₀ of the host in our DFT code (2 atoms): 6 s on 16 vCPUs (AMD EPYC).", "G₀W₀ of a doped supercell in our DFT code (54 atoms): 33 s on 16 vCPUs (AMD EPYC)."]}